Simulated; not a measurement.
{"formula": "SrCaAg2Bi2", "space_group": "P3m1", "property": "relaxed structure and formation energy", "method": {"name": "r²SCAN+rVV10", "program": "dft", "known_error": "On compounds with a large volume per atom in our tests, it missed measured formation enthalpies by 0.06 eV per atom and volumes by 1.7% on average. Its competing phases and elements may have used one too. Put on one zero, their energies agreed within 0.13 meV per atom in nine of ten, but about one magnetic run in fifty ended in another state."}, "notes": ["A learned potential took the relaxation's first steps, and DFT finished it. No distortion of lower symmetry was looked for, except any that an order of spins or orbitals brings, so the crystal may be unstable against one.", "The hull is built from a list of measured and predicted phases of these elements, in the same method. Most of those were relaxed by a learned potential and then loosely by DFT, which in a few left the potential's cell as it was.", "In our tests the cohesive energies of 22 transition metals missed by 0.4 eV per atom on average, and a compound carries its elements' errors in proportion.", "Without spin–orbit coupling, which lowers free atoms of Tl, Pb, Bi and Po, the cohesive energy is too high.", "A label such as Ag1 counts that element's sites, in the structure's order.", "The formation energy is relative to fcc Sr (ferromagnetic in r²SCAN+rVV10, unlike the real metal; the moments lower that metal by about 8 meV per Sr atom), fcc Ca, fcc Ag and rhombohedral Bi.", "Our list of phases has no other structure of this formula, so none was compared."], "caution": "Some of these results are doubtful; see the notes after them.", "values": {"formation_energy_eV_per_atom": -0.678, "energy_above_hull_meV_per_atom": 3, "cohesive_energy_eV_per_atom": 3.28, "band_gap_eV": 0.06, "gap_is_direct": true, "least_direct_gap_eV": 0.06, "density_g_per_cm3": 7.67, "volume_Å3_per_atom": 27.48, "magnetic_order": "none", "formation_energy_with_spin_orbit_eV_per_atom": -0.656, "band_gap_with_spin_orbit_eV": 0.0, "states_at_fermi_level_with_spin_orbit_per_eV_per_atom": null, "dimensions_of_bonding": 3, "is_polar": true, "nearest_neighbours_Å": {"Ag–Bi": 2.86, "Ca–Ag": 3.15, "Sr–Ag": 3.32}, "neighbours": {"Sr": "6 Ag (3 at 3.32 and 3 at 3.81 Å), 6 Bi (3 at 3.36 and 3 at 3.65 Å) and 2 Ca at 3.99 and 4.06 Å", "Ca": "6 Ag (3 at 3.15 and 3 at 3.62 Å), 6 Bi (3 at 3.30 and 3 at 3.54 Å) and 2 Sr at 3.99 and 4.06 Å", "Ag1": "4 Bi (3 at 2.90 and 1 at 3.15 Å), 3 Ca at 3.15 Å and 3 Sr at 3.81 Å", "Ag2": "4 Bi (3 at 2.86 and 1 at 3.62 Å), 3 Sr at 3.32 Å and 3 Ca at 3.62 Å", "Bi1": "4 Ag (3 at 2.86 and 1 at 3.15 Å), 3 Ca at 3.30 Å and 3 Sr at 3.65 Å", "Bi2": "4 Ag (3 at 2.90 and 1 at 3.62 Å), 3 Sr at 3.36 Å and 3 Ca at 3.54 Å"}, "lowest_mixture_of_other_formulas": [{"formula": "CaAgBi", "space_group": "P6_3mc", "share_of_atoms": 0.5, "formation_energy_eV_per_atom": -0.65, "structure_is_from": "the Materials Project"}, {"formula": "SrAgBi", "space_group": "P6_3/mmc", "share_of_atoms": 0.5, "formation_energy_eV_per_atom": -0.714, "structure_is_from": "the Materials Project"}], "energy_above_that_mixture_meV_per_atom": 3}, "structure": {"cell": {"a": 4.862, "c": 8.052}, "sites": [["Sr", "1a", 0, 0, 0], ["Ca", "1a", 0, 0, 0.4961], ["Ag", "1b", "1/3", "2/3", 0.3193], ["Ag", "1c", "2/3", "1/3", 0.7793], ["Bi", "1b", "1/3", "2/3", 0.7111], ["Bi", "1c", "2/3", "1/3", 0.2289]], "relaxed_in": "r²SCAN+rVV10", "before_relaxation": {"source": "a calculated one from the Open Quantum Materials Database", "space_group": "P3m1", "cell": {"a": 4.907, "c": 7.951}, "sites": [["Sr", "1a", 0, 0, 0], ["Ca", "1a", 0, 0, 0.4975], ["Ag", "1b", "1/3", "2/3", 0.3193], ["Ag", "1c", "2/3", "1/3", 0.7933], ["Bi", "1b", "1/3", "2/3", 0.7095], ["Bi", "1c", "2/3", "1/3", 0.2249]]}}, "notes_on_the_results": {"notes": ["The values with spin–orbit coupling rest on a further run, with no atom moved. All the others leave it out. In our tests on four compounds of Pb, formation energies lay 0.12 eV per atom below measured enthalpies on average without the coupling, and 0.03 below with it. Its states at the Fermi level have no value with spin–orbit coupling, since the mesh of k-points doesn't resolve so few.", "With a gap as narrow as this crystal's, r²SCAN+rVV10 can put the wrong valley lowest, as it does in Ge.", "No lower state came from starting with parallel spins.", "The band gap is direct, at Γ.", "With spin–orbit coupling it has no gap, as the valence and conduction bands overlap by at least 0.06 eV.", "In r²SCAN+rVV10, a gap as narrow as this crystal's is often half the real one, or less."]}, "run_times": {"relaxation_and_ground_state": ["The learned potential PET-MAD, first guess at the structure, which DFT may not use (6 atoms): 8 s on 4 vCPUs (AMD EPYC).", "r²SCAN+rVV10 single point, 6 runs (6 atoms): from 7 s (243 k-points, light settings) to 15 s (600 k-points) on 4 vCPUs (AMD EPYC), summing to 70 s.", "r²SCAN+rVV10 relaxation (6 atoms, 288 k-points, 6 steps): 12 s on 16 vCPUs (AMD EPYC).", "r²SCAN+rVV10 single point with band energies (6 atoms, 320 k-points, bands at 161 k-points): 11 s on 16 vCPUs (AMD EPYC).", "r²SCAN+rVV10 single point with band energies, 2 runs (6 atoms, 320 k-points, bands at 3 k-points): 8 to 15 s each on 4 vCPUs (AMD EPYC).", "r²SCAN+rVV10+SOC single point with band energies (6 atoms, 196 k-points, bands at 8 k-points): 11 s on 16 vCPUs (AMD EPYC).", "r²SCAN+rVV10+SOC single point with density of states (6 atoms, 144 k-points, 1,152-point k-mesh for the density of states): 30 s on 16 vCPUs (AMD EPYC).", "Together these used 24 vCPU-minutes."]}}